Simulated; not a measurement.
{"formula": "Sr2ZnSnSe5", "space_group": "Cmc2_1", "property": "effective masses", "method": {"name": "r²SCAN+rVV10 without spin–orbit coupling or phonons, as the bare bands' conductivity masses, averaged over each edge's carriers at 300 K", "program": "The DFT code and BoltzTraP2 26.3.1"}, "notes": ["A carrier's mass is the harmonic mean over directions.", "The distance to the next band is the least at one k-point, among the states within 0.1 eV of the edge.", "Spin–orbit coupling on its heavy atoms can change the masses markedly."], "caution": "Some of these results are doubtful; see the notes after them.", "values": {"electron_mass_mₑ": 0.18, "electron_masses_by_direction_mₑ": {"along c": 0.16, "along a": 0.17, "along b": 0.25}, "electron_density_of_states_mass_mₑ": 0.17, "effective_density_of_conduction_states_at_300_K_per_cm3": 1.7e+18, "conduction_bottom_at": "Γ", "distance_to_the_next_conduction_band_eV": 0.62, "hole_mass_mₑ": 0.49, "hole_masses_by_direction_mₑ": {"along c": 0.21, "along a": 1.3, "along b": 1.5}, "hole_density_of_states_mass_mₑ": 0.68, "effective_density_of_valence_states_at_300_K_per_cm3": 1.4e+19, "valence_top_at": "Γ", "distance_to_the_next_valence_band_eV": 0.11}, "structure": {"cell": {"a": 4.078, "b": 18.066, "c": 12.714}, "sites": [["Sr", "4a", 0, 0.1036, 0], ["Sr", "4a", 0, 0.125, 0.3714], ["Zn", "4a", 0, 0.4392, 0.2437], ["Sn", "4a", 0, 0.2156, 0.6572], ["Se", "4a", 0, 0.0648, 0.6367], ["Se", "4a", 0, 0.2767, 1.0108], ["Se", "4a", 0, 0.3005, 0.3049], ["Se", "4a", 0, 0.3604, 0.6804], ["Se", "4a", 0, 0.4977, 0.9066]], "relaxed_in": "r²SCAN+rVV10", "starting_structure": "a calculated one from the Alexandria database"}, "ground_state": {"method": "r²SCAN+rVV10", "program": "dft", "energy_above_hull_meV_per_atom": 37, "magnetic_order": "none"}, "notes_on_the_results": {"notes": ["The gap of these bands, 0.26 eV, is well under HSE06's with spin–orbit coupling, 0.58, so a light band's mass is probably too light.", "The remaining notes are on the crystal's structure and ground state.", "In r²SCAN+rVV10, a gap as narrow as this crystal's is often half the real one, or less."], "on_the_method": {"known_error": "These bands' gap is far from HSE06's, which our tests don't cover, and a light band's mass can then be off by a factor of two or more."}}, "run_times": {"this_property": ["r²SCAN+rVV10 single point with band energies, 6 runs (18 atoms, 80 k-points): from 25 s (bands at 28 k-points) to 2.2 min (bands at 320 k-points) on 16 vCPUs (AMD EPYC), summing to 7.1 min.", "BoltzTraP2, band interpolation and Boltzmann transport (18 atoms, 6 bands, 336 irreducible k-points): 8 s on 4 vCPUs (Intel Xeon).", "Together these used 1.9 vCPU-hours."]}}